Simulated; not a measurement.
{"formula": "CePd2Al", "space_group": "Pnma", "property": "Bader charges", "method": {"name": "r²SCAN, with Bader's analysis of the density", "program": "our DFT code", "known_error": "In our tests on over 100 crystals, our DFT code's and VASP's mean charges of an element differed by 0.01 e in the median, and by about 0.3 e at most, in perchlorates, where our DFT code's match a calculation with all the electrons."}, "notes": ["A Bader charge is not an oxidation state: in a salt it's usually smaller, and in an alloy it also counts how the atoms share the space.", "Our own script averages the atoms' charges, and gives any maximum of the density on a bond between two like atoms of a non-metal or metalloid to those atoms.", "Electrons between the atoms, as in an electride, count as an atom's unless the density has a maximum there.", "The remaining notes are on the crystal's structure and ground state.", "r²SCAN leaves the 4f electron of trivalent Ce at the Fermi level, which can make an insulator a metal. A partly filled 4f shell has several states in r²SCAN, and a calculation can end in one that is up to 0.1 eV per atom above the lowest.", "r²SCAN can give a metal moments that are too large, or that the real one lacks, and can choose the wrong order."], "caution": "The crystal's structure or ground state is in some doubt; see the notes after the results.", "structure": {"cell": {"a": 7.566, "b": 6.946, "c": 5.931}, "sites": [["Ce", "4c", 0.0352, 0.25, 0.1588], ["Pd", "8d", 0.1759, 0.0514, 0.5867], ["Al", "4c", 0.3806, 0.25, 0.8409]], "relaxed_in": "r²SCAN", "starting_structure": "a calculated one from the Materials Project"}, "values": {"mean_charges_e": {"Ce": 1.49, "Pd": -1.44, "Al": 1.4}, "mean_basin_volumes_Å3": {"Ce": 20.6, "Pd": 23.9, "Al": 9.4}}, "ground_state": {"method": "r²SCAN", "program": "our DFT code", "energy_above_hull_meV_per_atom": 0, "magnetic_order": "antiferromagnetic", "kind_of_order_is_decided_in_this_method": false}, "notes_on_the_results": {"notes": ["The remaining notes are on the crystal's structure and ground state.", "One compound that might be among its lowest competing phases, CePdAl (from the Materials Project, space group Pmmn, with 42 atoms in its primitive cell), went uncalculated, so the energy above the hull may be too low.", "The magnetic order is undecided, since the lowest states are too close to rank with confidence."]}, "run_times": {"this_property": ["Our DFT code, r²SCAN single point with Bader charges, with its SCF unconverged (32 atoms, 150 k-points, spin-polarised): 10 min on 16 vCPUs (AMD EPYC).", "Our DFT code, r²SCAN single point with Bader charges (32 atoms, 150 k-points, spin-polarised): 38 min on 32 vCPUs (AMD EPYC).", "Together these used 23 vCPU-hours."]}}